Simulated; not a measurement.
{"material": "amorphous In₅₃Ga₂₈Sn₁₂Hf₇ oxide", "nominal_atomic_percent": {"Ga": 10.79, "Hf": 2.7, "In": 20.42, "O": 61.46, "Sn": 4.62}, "how_its_cells_were_made": "The learned potential PET-MAD-S 1.6 cooled 6 melts of about 102 atoms (starting temperature 3100 to 3600 K) at 68 to 79 K/ps, with its pressure corrected to DFT's, to 45% of their starting temperature, and then to 300 K in a few ps. VASP, in r²SCAN+rVV10 without spin, then relaxed each glass's atoms and volume at 0 K. Springs kept the hot anions from pairing. So fast a quench leaves more disorder than a real glass has, and the composition may really crystallise or unmix.", "cell": "Number 5 of 6. One cell's values scatter about the glass's.", "atoms_in_the_cell": {"Ga": 11, "Hf": 3, "In": 21, "O": 64, "Sn": 5}, "structure": {"method": "A learned potential's quench, last relaxed in r²SCAN+rVV10 by our DFT code.", "cubic_cell_side_angstrom": 11.046, "positions_angstrom": {"Ga": [[10.4, 8.2, 2.78], [4.32, 10.22, 7.74], [3.34, 8.24, 10.01], [10.24, 7.78, 6.05], [7.32, 9.05, 6.45], [2.76, 1.49, 0.13], [7.67, 9.97, 1.72], [2.36, 1.08, 5.7], [1.51, 6.78, 1.31], [4.14, 2.09, 8.82], [5.96, 4.85, 9.81]], "Hf": [[8.76, 3.4, 5.85], [7.71, 6.82, 3.67], [6.7, 7.88, 9.16]], "In": [[5.14, 6.51, 1.01], [7.25, 3.53, 2.3], [9.9, 1.22, 1.15], [1.41, 9.68, 7.93], [6.69, 1.32, 10.62], [8.87, 3.41, 9.18], [2.82, 4.99, 9.33], [1.79, 9.39, 4.16], [2.62, 6.12, 4.04], [10.25, 4.27, 3.12], [9.08, 10.16, 9.36], [3.59, 3.93, 1.83], [5.13, 8.81, 3.88], [0.67, 2.06, 8.45], [3.76, 3.73, 5.85], [10.42, 10.94, 5.91], [0.6, 4.63, 6.75], [3.88, 7.02, 6.83], [10.79, 6.82, 9.35], [7.62, 0.84, 4.1], [8.78, 6.7, 0.55]], "O": [[1.01, 4.22, 8.74], [8.64, 2.93, 3.78], [7.72, 5.26, 4.96], [7.32, 9.8, 8.25], [2.47, 1.44, 9.22], [5.21, 0.77, 8.02], [10.76, 7.66, 0.97], [6.83, 2.71, 6.32], [10.11, 2.97, 7.37], [10.46, 4.42, 5.11], [6.82, 3.32, 9.63], [8.28, 4.63, 7.51], [6.62, 10.72, 5.74], [2.38, 5.55, 6.14], [1.0, 0.32, 4.74], [8.71, 7.97, 9.82], [1.84, 2.61, 6.56], [5.97, 7.3, 2.69], [8.84, 0.04, 2.65], [0.31, 9.76, 2.54], [3.95, 1.67, 5.02], [8.16, 1.18, 8.92], [6.78, 8.1, 4.95], [3.1, 4.14, 3.87], [5.74, 6.1, 8.44], [7.2, 10.36, 11.04], [10.88, 2.85, 1.77], [0.57, 5.24, 1.9], [2.31, 8.39, 0.52], [8.04, 2.25, 0.85], [1.21, 7.47, 3.27], [10.91, 0.09, 7.97], [5.08, 8.05, 10.49], [7.63, 7.37, 7.33], [1.3, 5.95, 10.6], [0.32, 8.85, 9.51], [5.59, 4.55, 1.85], [9.65, 7.38, 4.3], [6.13, 2.03, 3.31], [6.93, 6.26, 10.73], [8.52, 5.42, 2.28], [2.88, 10.58, 6.62], [2.28, 3.38, 0.17], [9.19, 9.3, 6.26], [3.47, 1.79, 1.9], [10.5, 2.48, 10.21], [4.36, 5.06, 10.65], [2.83, 7.05, 8.64], [5.03, 5.51, 5.85], [6.17, 10.41, 2.88], [3.5, 7.89, 4.89], [10.7, 6.54, 7.3], [5.19, 8.62, 7.47], [4.65, 1.71, 10.57], [4.12, 3.73, 8.03], [3.21, 6.14, 1.91], [1.36, 0.4, 0.49], [3.58, 10.2, 3.49], [9.75, 5.16, 10.38], [0.73, 8.89, 6.01], [8.83, 1.19, 5.83], [3.14, 9.82, 9.13], [9.91, 10.47, 0.15], [8.45, 8.26, 2.14]], "Sn": [[7.08, 0.96, 7.22], [6.8, 5.65, 6.73], [4.55, 0.88, 3.25], [0.67, 9.61, 0.47], [0.37, 4.08, 0.17]]}}, "density": {"method": "The volume that VASP's r²SCAN+rVV10 gave after the learned potential's quench.", "known_error": "It was 4% from the measured density (root mean square) in 45 oxide glasses and dense films.", "g_per_cm3": 6.57}, "thermal_conductivity": {"method": "Calculated by the harmonic theory of Allen and Feldman, in r²SCAN+rVV10 without spin, by our plane-wave PAW DFT code. That relaxed the cell's atoms again at its volume, to 0.003 eV/Å, and found its force constants by perturbation theory, at 500 eV and Γ. They were interpolated to 4×4×4 wavevectors, with the long-ranged forces of the Born charges. A mode's diffusivity sums its couplings to the others by the heat flux, and we gave that sum's delta function a Gaussian's standard deviation of 1 meV, which is four spacings of the lower half of the modes. The modes have Bose–Einstein statistics, and the structure is frozen at every temperature. Anharmonicity, the long free paths of sound waves, any electrons' heat and a film's interfaces are left out.", "known_error": "It usually reads low, and it failed its check on films. For about 55 bulk oxide glasses at room temperature, it gave a median 0.8 of the measured value, and 0.65 to 1.1 for eight in ten. About a quarter of those were measured as diffusivities, which we multiplied by our own heat capacities. For 19 oxide and nitride films the median was 0.8 too, but that range was 0.5 to 1.6, and it predicted the changes between one laboratory's films no better than assuming none. In–Zn and In–Ga–Zn oxides read 0.45 to 0.75, and no oxide of Hf or Zr could be checked. Other temperatures are nearly unchecked, and the cold values can be much lower still, as Si₃N₄'s was at 100 K.", "at_300_k_w_per_m_k": 0.738, "along_x_y_and_z_at_300_k_w_per_m_k": [0.734, 0.726, 0.753], "by_temperature_w_per_m_k": {"100 K": 0.405, "150 K": 0.536, "200 K": 0.628, "250 K": 0.693, "300 K": 0.738, "400 K": 0.793, "500 K": 0.823, "600 K": 0.841}}, "dielectric_response": {"method": "Perturbation theory in r²SCAN+rVV10 by our DFT code, on a shifted 2×2×2 mesh, with the ions' part from the harmonic modes at Γ. One soft mode can dominate that part in a cell.", "known_error": "These weren't themselves checked against measurements. In 356 oxide cells both constants were a median 2% above those of a method in VASP, whose static constant erred by about 25% against measured oxides. That one was 1.6 to 1.8 times too high for five of nine films with much La or Zr, and only 0.4 to 0.6 of the four highest measured constants, those of Nb₂O₅, SrTa₂O₆, LaLuO₃ and a bismuth borate.", "electronic_dielectric_constant": 4.14, "static_dielectric_constant": 15.9, "mean_born_charges_e": {"Ga": 2.95, "Hf": 4.86, "In": 3.28, "O": -2.12, "Sn": 3.97}}, "run_times": ["r²SCAN+rVV10 relaxation, perturbation theory with a field and Allen–Feldman sums in our DFT code (104 atoms): 731 s on 16 vCPUs (AMD EPYC)."]}